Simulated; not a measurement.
{"formula": "Cs2Ce2SeS3", "space_group": "P3m1", "property": "magnetic ground state among collinear orders", "method": {"name": "r²SCAN+rVV10", "program": "dft", "known_error": "On compounds of Ce, Yb and the actinides in our tests, it told rightly whether a magnet has a net moment or is an antiferromagnet in 29 of 41, and gave moments to 30 of 43 that have no magnetic order. Its competing phases and elements may have used any of our builds. Put on one zero, their energies agreed within 0.13 meV per atom in nine of ten, but about one magnetic run in fifty ended in another state."}, "notes": ["The moments are spins alone, and a site's is that within a sphere whose radius is about 0.4 of its atom's shortest bond.", "A label such as Ce1 counts that element's sites, in the structure's order.", "r²SCAN leaves the 4f electron of trivalent Ce at the Fermi level, which can make an insulator a metal. A partly filled 4f shell has several states in r²SCAN, and a calculation can end in one that is up to 0.1 eV per atom above the lowest.", "Beside the open 4f shell of trivalent Ce, Eu or Yb, the gap in r²SCAN+rVV10 usually opens at the 4f levels, and was 4 to 8 times too narrow in our tests on five oxides.", "The moment on Ce is the spin alone, without the orbital moment, which opposes the spin and is usually larger."], "structure": {"cell": {"a": 4.289, "c": 16.176}, "sites": [["Cs", "1a", 0, 0, 0], ["Cs", "1b", "1/3", "2/3", 0.4924], ["Ce", "1c", "2/3", "1/3", 0.246], ["Ce", "1c", "2/3", "1/3", 0.7538], ["Se", "1a", 0, 0, 0.6514], ["S", "1a", 0, 0, 0.3379], ["S", "1b", "1/3", "2/3", 0.1536], ["S", "1b", "1/3", "2/3", 0.8452]], "relaxed_in": "r²SCAN+rVV10", "starting_structure": "a calculated one from the Open Quantum Materials Database"}, "values": {"magnetic_order": "ferrimagnetic", "kind_of_order_is_decided_in_this_method": true, "net_moment_μB_per_formula_unit": 0.0, "site_moments_μB": {"Ce1": 1.0, "Ce2": -1.0}}, "ground_state": {"method": "r²SCAN+rVV10", "program": "dft", "energy_above_hull_meV_per_atom": 2}, "notes_on_the_results": {"notes": ["Its opposed Ce moments are equal, as in an antiferromagnet, and it counts as ferrimagnetic only because no symmetry relates their sites. Spins are parallel out to 7.43 Å, and opposed in all of the Ce1–Ce2 pairs at 7.96 Å and in all at 8.21 Å.", "No state is clearly lower than this one, of those found from 12 collinear starts. Some spins of a parallel start turned over by themselves, so there is no relaxed parallel state to compare with."]}}